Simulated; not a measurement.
{"material": "amorphous Ca₀.₇Si₀.₃O₀.₉₅N₀.₂₄ on GaN", "family": "amorphous insulators on GaN and silicon carbide", "design": {"channel": "GaN", "host": "Ca", "guest": "Si", "share": 0.3, "nitrogen": 0.2}, "what": "one periodic stack of amorphous Ca₀.₇Si₀.₃O₀.₉₅N₀.₂₄ and GaN(0001), with two interfaces", "formula": "Ca40Ga120H18N136O59Si17", "method": "Quenched from the melt with the learned potential PET-MAD, and partly relaxed in r²SCAN with the channel's inner planes held. The barriers use this stack's line-up, HSE06 edges for the channel, and dielectric-dependent PBE0 edges for the vibrating glass. The channel is two mirrored halves, whose backs are capped with hydrogen and face each other across a gap.", "check_against_measurements": {"summary": "Barriers for holes were compared with 18 photoemission values from three groups, mostly of simple oxides on GaN. A change of insulator within one group's values was 0.63 eV off, against 1.03 eV for predicting no change, but among the metal oxides alone it was hardly better than predicting no change. Barriers for electrons failed the same check (1.6 eV off, no better than no change), and oxynitrides, the interface's own dipole and the other properties are unchecked.", "properties": {"barrier for holes": {"bar": "missed, with an error in a change of 0.63 eV, where 0.5 was allowed and predicting no change gives 1.03", "least_change_taken_as_resolved": "0.65 eV"}}, "failed": {"barrier for electrons": "an error in a change of 1.63 eV, against a bar of 0.50 and 1.60 for predicting no change"}}, "known_limit": "Against 12 measured cases on GaN and SiC, ten of this method's conduction edges were within about 0.8 eV, as often high as low. MgO's was about 3 eV too low, and that of an oxide of Al and Ti 1.5 eV too high. So a change in the barrier for electrons between insulators was no better than predicting none.", "caveats": ["By our own rule, a cell is partly crystallised if its cations' strongest Bragg peak is over half a perfect crystal's. Glassy ones have 0.15 to 0.4 of it, and some lie between.", "The hybrid's gaps of these glasses can miss those of real films by about 2 eV either way. Silica's is 9.9 eV against a measured 8.9 (Afanas'ev and Stesmans, 2000), and MgO's barriers on GaN are 2.3 eV for holes and 0.1 for electrons, against a measured 1.2 and 2.8 (Supardan and colleagues, 2019)."], "quench_ps": 13.8, "partly_crystallised": false, "strongest_bragg_peak_of_the_cations": 0.182, "barriers_ev": {"electrons": 0.761, "holes": 0.896}, "r2scan_gap_at_one_k_point_ev": 0.022, "largest_force_left_ev_angstrom": 0.135, "structure_from_learned_potential": {"lattice_angstrom": [[9.567, 5.524, 0.0], [-9.567, 5.524, 0.0], [0.0, 0.0, 50.108]], "sites_fractional": [["Ga", 0.0029, 0.5006, 0.5588], ["Ga", 0.1666, 0.8304, 0.5575], ["Ga", 0.0055, 0.9972, 0.5613], ["Ga", 0.1706, 0.3333, 0.5575], ["Ga", 0.3349, 0.6654, 0.5601], ["Ga", 0.3343, 0.1696, 0.5608], ["Ga", 0.5026, 0.5036, 0.562], ["Ga", 0.6695, 0.8345, 0.5527], ["Ga", 0.5007, 0.9997, 0.5598], ["Ga", 0.6716, 0.3312, 0.5614], ["Ga", 0.8407, 0.6674, 0.5622], ["Ga", 0.8386, 0.1706, 0.5575], ["N", 0.1707, 0.6655, 0.5462], ["N", 0.3337, 0.0011, 0.5474], ["N", 0.1671, 0.1656, 0.5469], ["N", 0.3378, 0.5016, 0.5474], ["N", 0.5003, 0.831, 0.547], ["N", 0.5052, 0.3374, 0.5487], ["N", 0.6717, 0.6671, 0.5482], ["N", 0.8385, 0.0015, 0.5476], ["N", 0.6687, 0.165, 0.5468], ["N", 0.8355, 0.4999, 0.5477], ["N", 0.0006, 0.831, 0.5467], ["N", 0.0046, 0.3357, 0.5457], ["Ga", 0.1669, 0.6662, 0.5075], ["Ga", 0.3332, 0.0008, 0.5081], ["Ga", 0.167, 0.166, 0.508], ["Ga", 0.3345, 0.5005, 0.5081], ["Ga", 0.498, 0.8331, 0.5072], ["Ga", 0.5008, 0.3337, 0.509], ["Ga", 0.6674, 0.6641, 0.5078], ["Ga", 0.8363, 0.002, 0.5073], ["Ga", 0.6665, 0.1671, 0.5079], ["Ga", 0.8332, 0.4998, 0.5085], ["Ga", 0.9994, 0.8327, 0.508], ["Ga", 0.001, 0.3345, 0.5071], ["N", 0.0, 0.5, 0.4953], ["N", 0.1667, 0.8333, 0.4953], ["N", 0.0, 0.0, 0.4953], ["N", 0.1667, 0.3333, 0.4953], ["N", 0.3333, 0.6667, 0.4953], ["N", 0.3333, 0.1667, 0.4953], ["N", 0.5, 0.5, 0.4953], ["N", 0.6667, 0.8333, 0.4953], ["N", 0.5, 0.0, 0.4953], ["N", 0.6667, 0.3333, 0.4953], ["N", 0.8333, 0.6667, 0.4953], ["N", 0.8333, 0.1667, 0.4953], ["Ga", 0.0, 0.5, 0.4563], ["Ga", 0.1667, 0.8333, 0.4563], ["Ga", 0.0, 0.0, 0.4563], ["Ga", 0.1667, 0.3333, 0.4563], ["Ga", 0.3333, 0.6667, 0.4563], ["Ga", 0.3333, 0.1667, 0.4563], ["Ga", 0.5, 0.5, 0.4563], ["Ga", 0.6667, 0.8333, 0.4563], ["Ga", 0.5, 0.0, 0.4563], ["Ga", 0.6667, 0.3333, 0.4563], ["Ga", 0.8333, 0.6667, 0.4563], ["Ga", 0.8333, 0.1667, 0.4563], ["N", 0.1667, 0.6667, 0.4435], ["N", 0.3333, 1.0, 0.4435], ["N", 0.1667, 0.1667, 0.4435], ["N", 0.3333, 0.5, 0.4435], ["N", 0.5, 0.8333, 0.4435], ["N", 0.5, 0.3333, 0.4435], ["N", 0.6667, 0.6667, 0.4435], ["N", 0.8333, 1.0, 0.4435], ["N", 0.6667, 0.1667, 0.4435], ["N", 0.8333, 0.5, 0.4435], ["N", 0.0, 0.8333, 0.4435], ["N", 1.0, 0.3333, 0.4435], ["Ga", 0.1667, 0.6667, 0.4044], ["Ga", 0.3333, 1.0, 0.4044], ["Ga", 0.1667, 0.1667, 0.4044], ["Ga", 0.3333, 0.5, 0.4044], ["Ga", 0.5, 0.8333, 0.4044], ["Ga", 0.5, 0.3333, 0.4044], ["Ga", 0.6667, 0.6667, 0.4044], ["Ga", 0.8333, 1.0, 0.4044], ["Ga", 0.6667, 0.1667, 0.4044], ["Ga", 0.8333, 0.5, 0.4044], ["Ga", 0.0, 0.8333, 0.4044], ["Ga", 1.0, 0.3333, 0.4044], ["N", 0.0, 0.5, 0.3917], ["N", 0.1667, 0.8333, 0.3917], ["N", 0.0, 0.0, 0.3917], ["N", 0.1667, 0.3333, 0.3917], ["N", 0.3333, 0.6667, 0.3917], ["N", 0.3333, 0.1667, 0.3917], ["N", 0.5, 0.5, 0.3917], ["N", 0.6667, 0.8333, 0.3917], ["N", 0.5, 0.0, 0.3917], ["N", 0.6667, 0.3333, 0.3917], ["N", 0.8333, 0.6667, 0.3917], ["N", 0.8333, 0.1667, 0.3917], ["Ga", 0.0, 0.5, 0.3526], ["Ga", 0.1667, 0.8333, 0.3526], ["Ga", 0.0, 0.0, 0.3526], ["Ga", 0.1667, 0.3333, 0.3526], ["Ga", 0.3333, 0.6667, 0.3526], ["Ga", 0.3333, 0.1667, 0.3526], ["Ga", 0.5, 0.5, 0.3526], ["Ga", 0.6667, 0.8333, 0.3526], ["Ga", 0.5, 0.0, 0.3526], ["Ga", 0.6667, 0.3333, 0.3526], ["Ga", 0.8333, 0.6667, 0.3526], ["Ga", 0.8333, 0.1667, 0.3526], ["N", 0.1667, 0.6667, 0.3398], ["N", 0.3333, 1.0, 0.3398], ["N", 0.1667, 0.1667, 0.3398], ["N", 0.3333, 0.5, 0.3398], ["N", 0.5, 0.8333, 0.3398], ["N", 0.5, 0.3333, 0.3398], ["N", 0.6667, 0.6667, 0.3398], ["N", 0.8333, 1.0, 0.3398], ["N", 0.6667, 0.1667, 0.3398], ["N", 0.8333, 0.5, 0.3398], ["N", 0.0, 0.8333, 0.3398], ["N", 1.0, 0.3333, 0.3398], ["H", 0.3333, 1.0, 0.3195], ["H", 0.1667, 0.1667, 0.3195], ["H", 0.3333, 0.5, 0.3195], ["H", 0.5, 0.8333, 0.3195], ["H", 0.6667, 0.6667, 0.3195], ["H", 0.6667, 0.1667, 0.3195], ["H", 0.8333, 0.5, 0.3195], ["H", 0.0, 0.8333, 0.3195], ["H", 1.0, 0.3333, 0.3195], ["Ga", 0.0024, 0.4961, 0.0004], ["Ga", 0.168, 0.8336, 0.9953], ["Ga", 0.9988, 0.9924, 0.9996], ["Ga", 0.1862, 0.3322, 0.9997], ["Ga", 0.3323, 0.665, 0.0029], ["Ga", 0.3343, 0.1829, 0.9994], ["Ga", 0.4803, 0.4775, 0.9997], ["Ga", 0.6589, 0.8294, 0.9993], ["Ga", 0.498, 0.999, 0.0033], ["Ga", 0.6732, 0.3317, 0.002], ["Ga", 0.8347, 0.6648, 0.9988], ["Ga", 0.8384, 0.1663, 0.0037], ["N", 0.1656, 0.6682, 0.0117], ["N", 0.3299, 0.0051, 0.0106], ["N", 0.1581, 0.1565, 0.0136], ["N", 0.3341, 0.5038, 0.015], ["N", 0.4994, 0.832, 0.0143], ["N", 0.5092, 0.3315, 0.0143], ["N", 0.6587, 0.6574, 0.0085], ["N", 0.8301, 0.9912, 0.0115], ["N", 0.6682, 0.1632, 0.0143], ["N", 0.8383, 0.502, 0.0125], ["N", 0.9999, 0.8283, 0.012], ["N", 0.0123, 0.3341, 0.0127], ["Ga", 0.1661, 0.6677, 0.0514], ["Ga", 0.331, 0.0006, 0.0509], ["Ga", 0.1653, 0.1653, 0.0522], ["Ga", 0.3331, 0.5001, 0.053], ["Ga", 0.5003, 0.833, 0.0529], ["Ga", 0.5009, 0.3327, 0.0526], ["Ga", 0.6653, 0.6647, 0.0509], ["Ga", 0.8334, 0.9982, 0.0518], ["Ga", 0.6664, 0.1665, 0.053], ["Ga", 0.8343, 0.5009, 0.0519], ["Ga", 0.0009, 0.8329, 0.0512], ["Ga", 0.0033, 0.3347, 0.0519], ["N", 0.0, 0.5, 0.0646], ["N", 0.1667, 0.8333, 0.0646], ["N", 0.0, 0.0, 0.0646], ["N", 0.1667, 0.3333, 0.0646], ["N", 0.3333, 0.6667, 0.0646], ["N", 0.3333, 0.1667, 0.0646], ["N", 0.5, 0.5, 0.0646], ["N", 0.6667, 0.8333, 0.0646], ["N", 0.5, 0.0, 0.0646], ["N", 0.6667, 0.3333, 0.0646], ["N", 0.8333, 0.6667, 0.0646], ["N", 0.8333, 0.1667, 0.0646], ["Ga", 0.0, 0.5, 0.1037], ["Ga", 0.1667, 0.8333, 0.1037], ["Ga", 0.0, 0.0, 0.1037], ["Ga", 0.1667, 0.3333, 0.1037], ["Ga", 0.3333, 0.6667, 0.1037], ["Ga", 0.3333, 0.1667, 0.1037], ["Ga", 0.5, 0.5, 0.1037], ["Ga", 0.6667, 0.8333, 0.1037], ["Ga", 0.5, 0.0, 0.1037], ["Ga", 0.6667, 0.3333, 0.1037], ["Ga", 0.8333, 0.6667, 0.1037], ["Ga", 0.8333, 0.1667, 0.1037], ["N", 0.1667, 0.6667, 0.1164], ["N", 0.3333, 1.0, 0.1164], ["N", 0.1667, 0.1667, 0.1164], ["N", 0.3333, 0.5, 0.1164], ["N", 0.5, 0.8333, 0.1164], ["N", 0.5, 0.3333, 0.1164], ["N", 0.6667, 0.6667, 0.1164], ["N", 0.8333, 1.0, 0.1164], ["N", 0.6667, 0.1667, 0.1164], ["N", 0.8333, 0.5, 0.1164], ["N", 0.0, 0.8333, 0.1164], ["N", 1.0, 0.3333, 0.1164], ["Ga", 0.1667, 0.6667, 0.1555], ["Ga", 0.3333, 1.0, 0.1555], ["Ga", 0.1667, 0.1667, 0.1555], ["Ga", 0.3333, 0.5, 0.1555], ["Ga", 0.5, 0.8333, 0.1555], ["Ga", 0.5, 0.3333, 0.1555], ["Ga", 0.6667, 0.6667, 0.1555], ["Ga", 0.8333, 1.0, 0.1555], ["Ga", 0.6667, 0.1667, 0.1555], ["Ga", 0.8333, 0.5, 0.1555], ["Ga", 0.0, 0.8333, 0.1555], ["Ga", 1.0, 0.3333, 0.1555], ["N", 0.0, 0.5, 0.1683], ["N", 0.1667, 0.8333, 0.1683], ["N", 0.0, 0.0, 0.1683], ["N", 0.1667, 0.3333, 0.1683], ["N", 0.3333, 0.6667, 0.1683], ["N", 0.3333, 0.1667, 0.1683], ["N", 0.5, 0.5, 0.1683], ["N", 0.6667, 0.8333, 0.1683], ["N", 0.5, 0.0, 0.1683], ["N", 0.6667, 0.3333, 0.1683], ["N", 0.8333, 0.6667, 0.1683], ["N", 0.8333, 0.1667, 0.1683], ["Ga", 0.0, 0.5, 0.2073], ["Ga", 0.1667, 0.8333, 0.2073], ["Ga", 0.0, 0.0, 0.2073], ["Ga", 0.1667, 0.3333, 0.2073], ["Ga", 0.3333, 0.6667, 0.2073], ["Ga", 0.3333, 0.1667, 0.2073], ["Ga", 0.5, 0.5, 0.2073], ["Ga", 0.6667, 0.8333, 0.2073], ["Ga", 0.5, 0.0, 0.2073], ["Ga", 0.6667, 0.3333, 0.2073], ["Ga", 0.8333, 0.6667, 0.2073], ["Ga", 0.8333, 0.1667, 0.2073], ["N", 0.1667, 0.6667, 0.2201], ["N", 0.3333, 1.0, 0.2201], ["N", 0.1667, 0.1667, 0.2201], ["N", 0.3333, 0.5, 0.2201], ["N", 0.5, 0.8333, 0.2201], ["N", 0.5, 0.3333, 0.2201], ["N", 0.6667, 0.6667, 0.2201], ["N", 0.8333, 1.0, 0.2201], ["N", 0.6667, 0.1667, 0.2201], ["N", 0.8333, 0.5, 0.2201], ["N", 0.0, 0.8333, 0.2201], ["N", 1.0, 0.3333, 0.2201], ["H", 0.3333, 1.0, 0.2405], ["H", 0.1667, 0.1667, 0.2405], ["H", 0.3333, 0.5, 0.2405], ["H", 0.5, 0.8333, 0.2405], ["H", 0.6667, 0.6667, 0.2405], ["H", 0.6667, 0.1667, 0.2405], ["H", 0.8333, 0.5, 0.2405], ["H", 0.0, 0.8333, 0.2405], ["H", 1.0, 0.3333, 0.2405], ["O", 0.4893, 0.163, 0.6447], ["O", 0.3326, 0.9429, 0.8222], ["O", 0.6664, 0.8947, 0.8532], ["Ca", 0.6627, 0.9322, 0.7135], ["O", 0.7025, 0.3259, 0.9655], ["Ca", 0.1348, 0.5874, 0.852], ["O", 0.1595, 0.051, 0.7217], ["Si", 0.7912, 0.3655, 0.8361], ["Si", 0.9238, 0.2604, 0.6688], ["Si", 0.1713, 0.3753, 0.8913], ["Ca", 0.8067, 0.5457, 0.6862], ["O", 0.6628, 0.9333, 0.793], ["N", 0.0977, 0.0814, 0.7727], ["O", 0.0981, 0.236, 0.9111], ["O", 0.9799, 0.2921, 0.7711], ["O", 0.8439, 0.1873, 0.9675], ["O", 0.9307, 0.5, 0.8238], ["Ca", 0.1582, 0.6126, 0.9375], ["N", 0.0175, 0.0533, 0.8003], ["Ca", 0.0105, 0.8366, 0.6269], ["Ca", 0.328, 0.9952, 0.6155], ["Si", 0.0163, 0.6797, 0.7307], ["Ca", 0.3087, 0.3024, 0.8498], ["Ca", 0.1147, 0.5679, 0.6777], ["O", 0.2682, 0.4364, 0.7347], ["O", 0.7064, 0.5406, 0.6476], ["O", 0.8307, 0.9883, 0.8949], ["Si", 0.0012, 0.8298, 0.9491], ["Ca", 0.0171, 0.0329, 0.6878], ["Ca", 0.3241, 0.2837, 0.9296], ["O", 0.0193, 0.3137, 0.6378], ["Si", 0.1694, 0.66, 0.6077], ["O", 0.6837, 0.3185, 0.5979], ["O", 0.5868, 0.7811, 0.7482], ["N", 0.2035, 0.0244, 0.6559], ["Ca", 0.0464, 0.0053, 0.8833], ["O", 0.9991, 0.9729, 0.961], ["N", 0.7969, 0.2574, 0.9212], ["O", 0.8857, 0.9213, 0.6496], ["O", 0.5898, 0.469, 0.9109], ["O", 0.4197, 0.6806, 0.7886], ["Ca", 0.3257, 0.4942, 0.6269], ["N", 0.11, 0.6005, 0.7379], ["O", 0.3458, 0.6734, 0.965], ["O", 0.4188, 0.8268, 0.9224], ["N", 0.3441, 0.4337, 0.8921], ["O", 0.8104, 0.2246, 0.8358], ["Ca", 0.6881, 0.6948, 0.6219], ["Ca", 0.4517, 0.7956, 0.8774], ["O", 0.8742, 0.2044, 0.5945], ["Si", 0.8387, 0.3193, 0.9521], ["Ca", 0.7744, 0.7093, 0.7496], ["O", 0.9976, 0.8348, 0.9159], ["O", 0.157, 0.7914, 0.5948], ["Ca", 0.3389, 0.6552, 0.7415], ["N", 0.2637, 0.0811, 0.8623], ["O", 0.0462, 0.7294, 0.6984], ["O", 0.1549, 0.3373, 0.5957], ["Ca", 0.5859, 0.0332, 0.825], ["O", 0.3604, 0.6383, 0.842], ["Si", 0.358, 0.1733, 0.6609], ["Ca", 0.8089, 0.6043, 0.8864], ["Ca", 0.8596, 0.2236, 0.8819], ["O", 0.8519, 0.8107, 0.8627], ["Ca", 0.2964, 0.378, 0.6925], ["N", 0.0294, 0.4985, 0.5979], ["O", 0.5542, 0.4709, 0.8601], ["O", 0.3208, 0.5705, 0.6696], ["O", 0.494, 0.9857, 0.5955], ["Si", 0.7478, 0.9348, 0.6557], ["O", 0.3277, 0.177, 0.5971], ["Ca", 0.6725, 0.1152, 0.6188], ["O", 0.6366, 0.8778, 0.6308], ["O", 0.9809, 0.4628, 0.9623], ["Si", 0.0503, 0.9686, 0.7453], ["Ca", 0.222, 0.3206, 0.7715], ["Ca", 0.0342, 0.3657, 0.7278], ["Ca", 0.5366, 0.251, 0.8814], ["Ca", 0.6115, 0.1747, 0.682], ["O", 0.1701, 0.4974, 0.8063], ["N", 0.6821, 0.6957, 0.7917], ["O", 0.1714, 0.6909, 0.6393], ["O", 0.4029, 0.1438, 0.9185], ["O", 0.502, 0.5284, 0.5988], ["N", 0.3367, 0.3348, 0.9746], ["Si", 0.3212, 0.9695, 0.8544], ["Ca", 0.6424, 0.6451, 0.9416], ["O", 0.4858, 0.9619, 0.9666], ["O", 0.3667, 0.4353, 0.8103], ["O", 0.4723, 0.9383, 0.6975], ["N", 0.0465, 0.2601, 0.6892], ["O", 0.4866, 0.0286, 0.8657], ["Si", 0.3354, 0.5672, 0.8132], ["Ca", 0.1377, 0.1556, 0.6233], ["Si", 0.5917, 0.7717, 0.7812], ["O", 0.3474, 0.3106, 0.6493], ["O", 0.1045, 0.3083, 0.8609], ["O", 0.6595, 0.8191, 0.6794], ["Ca", 0.5711, 0.1407, 0.939], ["N", 0.037, 0.8116, 0.7536], ["Ca", 0.5995, 0.4949, 0.8158], ["O", 0.3115, 0.6607, 0.5981], ["Ca", 0.8986, 0.0843, 0.9361], ["O", 0.6194, 0.824, 0.9596], ["O", 0.0136, 0.9819, 0.5969], ["O", 0.785, 0.4007, 0.8679], ["Ca", 0.2649, 0.9524, 0.6998], ["O", 0.8926, 0.9417, 0.7336], ["O", 0.8482, 0.6972, 0.9603], ["Ca", 0.0128, 0.266, 0.8183], ["Ca", 0.4496, 0.7938, 0.6621], ["Si", 0.5183, 0.5264, 0.8882], ["O", 0.129, 0.496, 0.896], ["Si", 0.0141, 0.3398, 0.6059], ["Ca", 0.1573, 0.946, 0.7985], ["Si", 0.4701, 0.8216, 0.9527], ["N", 0.6141, 0.7037, 0.8939], ["O", 0.4187, 0.2059, 0.6913], ["O", 0.8449, 0.6654, 0.5988], ["Ca", 0.0049, 0.5061, 0.7803], ["Ca", 0.5226, 0.3525, 0.6177], ["Ca", 0.8392, 0.4854, 0.6235], ["Si", 0.7365, 0.8471, 0.877], ["N", 0.8699, 0.3812, 0.674], ["Ca", 0.2617, 0.9208, 0.9141], ["O", 0.8418, 0.5692, 0.7313], ["Ca", 0.8706, 0.0642, 0.7688], ["Ca", 0.8108, 0.8764, 0.8209], ["N", 0.7743, 0.0959, 0.6651], ["O", 0.2364, 0.812, 0.8703], ["O", 0.6472, 0.3197, 0.8204], ["N", 0.1424, 0.8158, 0.9573]]}, "structure_after_r2scan": {"lattice_angstrom": [[9.567, 5.524, 0.0], [-9.567, 5.524, 0.0], [0.0, 0.0, 50.108]], "sites_fractional": [["Ga", 0.0005, 0.5012, 0.5572], ["Ga", 0.1648, 0.8336, 0.5571], ["Ga", 0.0021, 0.9971, 0.5615], ["Ga", 0.1673, 0.3345, 0.559], ["Ga", 0.3339, 0.6702, 0.5608], ["Ga", 0.3335, 0.1727, 0.5612], ["Ga", 0.5033, 0.5074, 0.5618], ["Ga", 0.6692, 0.836, 0.5621], ["Ga", 0.499, 0.999, 0.5599], ["Ga", 0.6708, 0.3324, 0.5617], ["Ga", 0.8369, 0.6681, 0.5612], ["Ga", 0.8371, 0.168, 0.5575], ["N", 0.1695, 0.668, 0.546], ["N", 0.3326, 0.0042, 0.5475], ["N", 0.1664, 0.1688, 0.5475], ["N", 0.334, 0.503, 0.5485], ["N", 0.4988, 0.8321, 0.5474], ["N", 0.5041, 0.3383, 0.5489], ["N", 0.6697, 0.6673, 0.5476], ["N", 0.8381, 0.0018, 0.5474], ["N", 0.668, 0.1663, 0.5472], ["N", 0.833, 0.4999, 0.5471], ["N", 0.9991, 0.8325, 0.5463], ["N", 0.0035, 0.3355, 0.5458], ["Ga", 0.1679, 0.667, 0.5075], ["Ga", 0.3337, 0.0014, 0.5084], ["Ga", 0.1663, 0.1663, 0.5085], ["Ga", 0.334, 0.5008, 0.5087], ["Ga", 0.5003, 0.833, 0.5085], ["Ga", 0.501, 0.3346, 0.5093], ["Ga", 0.6673, 0.667, 0.5088], ["Ga", 0.8338, 0.9991, 0.5084], ["Ga", 0.6665, 0.167, 0.5082], ["Ga", 0.8322, 0.5002, 0.5083], ["Ga", 0.9988, 0.833, 0.508], ["Ga", 0.0007, 0.3334, 0.5073], ["N", 0.0, 0.5, 0.4953], ["N", 0.1667, 0.8333, 0.4953], ["N", 0.0, 0.0, 0.4953], ["N", 0.1667, 0.3333, 0.4953], ["N", 0.3333, 0.6667, 0.4953], ["N", 0.3333, 0.1667, 0.4953], ["N", 0.5, 0.5, 0.4953], ["N", 0.6667, 0.8333, 0.4953], ["N", 0.5, 0.0, 0.4953], ["N", 0.6667, 0.3333, 0.4953], ["N", 0.8333, 0.6667, 0.4953], ["N", 0.8333, 0.1667, 0.4953], ["Ga", 0.0, 0.5, 0.4563], ["Ga", 0.1667, 0.8333, 0.4563], ["Ga", 0.0, 0.0, 0.4563], ["Ga", 0.1667, 0.3333, 0.4563], ["Ga", 0.3333, 0.6667, 0.4563], ["Ga", 0.3333, 0.1667, 0.4563], ["Ga", 0.5, 0.5, 0.4563], ["Ga", 0.6667, 0.8333, 0.4563], ["Ga", 0.5, 0.0, 0.4563], ["Ga", 0.6667, 0.3333, 0.4563], ["Ga", 0.8333, 0.6667, 0.4563], ["Ga", 0.8333, 0.1667, 0.4563], ["N", 0.1667, 0.6667, 0.4435], ["N", 0.3333, 1.0, 0.4435], ["N", 0.1667, 0.1667, 0.4435], ["N", 0.3333, 0.5, 0.4435], ["N", 0.5, 0.8333, 0.4435], ["N", 0.5, 0.3333, 0.4435], ["N", 0.6667, 0.6667, 0.4435], ["N", 0.8333, 1.0, 0.4435], ["N", 0.6667, 0.1667, 0.4435], ["N", 0.8333, 0.5, 0.4435], ["N", 0.0, 0.8333, 0.4435], ["N", 1.0, 0.3333, 0.4435], ["Ga", 0.1667, 0.6667, 0.4044], ["Ga", 0.3333, 1.0, 0.4044], ["Ga", 0.1667, 0.1667, 0.4044], ["Ga", 0.3333, 0.5, 0.4044], ["Ga", 0.5, 0.8333, 0.4044], ["Ga", 0.5, 0.3333, 0.4044], ["Ga", 0.6667, 0.6667, 0.4044], ["Ga", 0.8333, 1.0, 0.4044], ["Ga", 0.6667, 0.1667, 0.4044], ["Ga", 0.8333, 0.5, 0.4044], ["Ga", 0.0, 0.8333, 0.4044], ["Ga", 1.0, 0.3333, 0.4044], ["N", 0.0, 0.5, 0.3917], ["N", 0.1667, 0.8333, 0.3917], ["N", 0.0, 0.0, 0.3917], ["N", 0.1667, 0.3333, 0.3917], ["N", 0.3333, 0.6667, 0.3917], ["N", 0.3333, 0.1667, 0.3917], ["N", 0.5, 0.5, 0.3917], ["N", 0.6667, 0.8333, 0.3917], ["N", 0.5, 0.0, 0.3917], ["N", 0.6667, 0.3333, 0.3917], ["N", 0.8333, 0.6667, 0.3917], ["N", 0.8333, 0.1667, 0.3917], ["Ga", 0.0, 0.5, 0.3526], ["Ga", 0.1667, 0.8333, 0.3526], ["Ga", 0.0, 0.0, 0.3526], ["Ga", 0.1667, 0.3333, 0.3526], ["Ga", 0.3333, 0.6667, 0.3526], ["Ga", 0.3333, 0.1667, 0.3526], ["Ga", 0.5, 0.5, 0.3526], ["Ga", 0.6667, 0.8333, 0.3526], ["Ga", 0.5, 0.0, 0.3526], ["Ga", 0.6667, 0.3333, 0.3526], ["Ga", 0.8333, 0.6667, 0.3526], ["Ga", 0.8333, 0.1667, 0.3526], ["N", 0.1667, 0.6667, 0.3398], ["N", 0.3333, 1.0, 0.3398], ["N", 0.1667, 0.1667, 0.3398], ["N", 0.3333, 0.5, 0.3398], ["N", 0.5, 0.8333, 0.3398], ["N", 0.5, 0.3333, 0.3398], ["N", 0.6667, 0.6667, 0.3398], ["N", 0.8333, 1.0, 0.3398], ["N", 0.6667, 0.1667, 0.3398], ["N", 0.8333, 0.5, 0.3398], ["N", 0.0, 0.8333, 0.3398], ["N", 1.0, 0.3333, 0.3398], ["H", 0.3333, 1.0, 0.3195], ["H", 0.1667, 0.1667, 0.3195], ["H", 0.3333, 0.5, 0.3195], ["H", 0.5, 0.8333, 0.3195], ["H", 0.6667, 0.6667, 0.3195], ["H", 0.6667, 0.1667, 0.3195], ["H", 0.8333, 0.5, 0.3195], ["H", 0.0, 0.8333, 0.3195], ["H", 1.0, 0.3333, 0.3195], ["Ga", 0.9987, 0.4948, 0.0005], ["Ga", 0.1655, 0.8335, 0.996], ["Ga", 0.9978, 0.994, 0.9996], ["Ga", 0.183, 0.3319, 0.9986], ["Ga", 0.3321, 0.667, 0.0025], ["Ga", 0.331, 0.1826, 0.998], ["Ga", 0.4791, 0.4787, 0.9974], ["Ga", 0.6581, 0.8312, 0.9992], ["Ga", 0.4986, 0.0039, 0.0024], ["Ga", 0.6697, 0.3316, 0.0016], ["Ga", 0.8317, 0.6656, 0.9995], ["Ga", 0.8374, 0.1665, 0.0034], ["N", 0.1635, 0.6669, 0.0117], ["N", 0.329, 0.005, 0.0106], ["N", 0.1576, 0.1579, 0.0136], ["N", 0.3332, 0.5042, 0.0141], ["N", 0.4985, 0.8355, 0.0137], ["N", 0.5058, 0.332, 0.0136], ["N", 0.658, 0.6606, 0.0093], ["N", 0.8293, 0.9925, 0.0118], ["N", 0.6685, 0.1652, 0.0143], ["N", 0.8353, 0.5016, 0.0125], ["N", 0.9986, 0.8296, 0.0124], ["N", 0.0096, 0.3343, 0.0128], ["Ga", 0.1658, 0.6674, 0.0513], ["Ga", 0.3311, 0.001, 0.0507], ["Ga", 0.1655, 0.1656, 0.052], ["Ga", 0.3332, 0.5, 0.0523], ["Ga", 0.5003, 0.8336, 0.0525], ["Ga", 0.5004, 0.3331, 0.052], ["Ga", 0.6645, 0.6648, 0.0505], ["Ga", 0.8332, 0.9982, 0.0517], ["Ga", 0.6665, 0.1667, 0.0528], ["Ga", 0.8337, 0.5007, 0.0518], ["Ga", 0.0006, 0.8331, 0.0513], ["Ga", 0.0033, 0.3346, 0.0518], ["N", 0.0, 0.5, 0.0646], ["N", 0.1667, 0.8333, 0.0646], ["N", 0.0, 0.0, 0.0646], ["N", 0.1667, 0.3333, 0.0646], ["N", 0.3333, 0.6667, 0.0646], ["N", 0.3333, 0.1667, 0.0646], ["N", 0.5, 0.5, 0.0646], ["N", 0.6667, 0.8333, 0.0646], ["N", 0.5, 0.0, 0.0646], ["N", 0.6667, 0.3333, 0.0646], ["N", 0.8333, 0.6667, 0.0646], ["N", 0.8333, 0.1667, 0.0646], ["Ga", 0.0, 0.5, 0.1037], ["Ga", 0.1667, 0.8333, 0.1037], ["Ga", 0.0, 0.0, 0.1037], ["Ga", 0.1667, 0.3333, 0.1037], ["Ga", 0.3333, 0.6667, 0.1037], ["Ga", 0.3333, 0.1667, 0.1037], ["Ga", 0.5, 0.5, 0.1037], ["Ga", 0.6667, 0.8333, 0.1037], ["Ga", 0.5, 0.0, 0.1037], ["Ga", 0.6667, 0.3333, 0.1037], ["Ga", 0.8333, 0.6667, 0.1037], ["Ga", 0.8333, 0.1667, 0.1037], ["N", 0.1667, 0.6667, 0.1164], ["N", 0.3333, 1.0, 0.1164], ["N", 0.1667, 0.1667, 0.1164], ["N", 0.3333, 0.5, 0.1164], ["N", 0.5, 0.8333, 0.1164], ["N", 0.5, 0.3333, 0.1164], ["N", 0.6667, 0.6667, 0.1164], ["N", 0.8333, 1.0, 0.1164], ["N", 0.6667, 0.1667, 0.1164], ["N", 0.8333, 0.5, 0.1164], ["N", 0.0, 0.8333, 0.1164], ["N", 1.0, 0.3333, 0.1164], ["Ga", 0.1667, 0.6667, 0.1555], ["Ga", 0.3333, 1.0, 0.1555], ["Ga", 0.1667, 0.1667, 0.1555], ["Ga", 0.3333, 0.5, 0.1555], ["Ga", 0.5, 0.8333, 0.1555], ["Ga", 0.5, 0.3333, 0.1555], ["Ga", 0.6667, 0.6667, 0.1555], ["Ga", 0.8333, 1.0, 0.1555], ["Ga", 0.6667, 0.1667, 0.1555], ["Ga", 0.8333, 0.5, 0.1555], ["Ga", 0.0, 0.8333, 0.1555], ["Ga", 1.0, 0.3333, 0.1555], ["N", 0.0, 0.5, 0.1683], ["N", 0.1667, 0.8333, 0.1683], ["N", 0.0, 0.0, 0.1683], ["N", 0.1667, 0.3333, 0.1683], ["N", 0.3333, 0.6667, 0.1683], ["N", 0.3333, 0.1667, 0.1683], ["N", 0.5, 0.5, 0.1683], ["N", 0.6667, 0.8333, 0.1683], ["N", 0.5, 0.0, 0.1683], ["N", 0.6667, 0.3333, 0.1683], ["N", 0.8333, 0.6667, 0.1683], ["N", 0.8333, 0.1667, 0.1683], ["Ga", 0.0, 0.5, 0.2073], ["Ga", 0.1667, 0.8333, 0.2073], ["Ga", 0.0, 0.0, 0.2073], ["Ga", 0.1667, 0.3333, 0.2073], ["Ga", 0.3333, 0.6667, 0.2073], ["Ga", 0.3333, 0.1667, 0.2073], ["Ga", 0.5, 0.5, 0.2073], ["Ga", 0.6667, 0.8333, 0.2073], ["Ga", 0.5, 0.0, 0.2073], ["Ga", 0.6667, 0.3333, 0.2073], ["Ga", 0.8333, 0.6667, 0.2073], ["Ga", 0.8333, 0.1667, 0.2073], ["N", 0.1667, 0.6667, 0.2201], ["N", 0.3333, 1.0, 0.2201], ["N", 0.1667, 0.1667, 0.2201], ["N", 0.3333, 0.5, 0.2201], ["N", 0.5, 0.8333, 0.2201], ["N", 0.5, 0.3333, 0.2201], ["N", 0.6667, 0.6667, 0.2201], ["N", 0.8333, 1.0, 0.2201], ["N", 0.6667, 0.1667, 0.2201], ["N", 0.8333, 0.5, 0.2201], ["N", 0.0, 0.8333, 0.2201], ["N", 1.0, 0.3333, 0.2201], ["H", 0.3333, 1.0, 0.2405], ["H", 0.1667, 0.1667, 0.2405], ["H", 0.3333, 0.5, 0.2405], ["H", 0.5, 0.8333, 0.2405], ["H", 0.6667, 0.6667, 0.2405], ["H", 0.6667, 0.1667, 0.2405], ["H", 0.8333, 0.5, 0.2405], ["H", 0.0, 0.8333, 0.2405], ["H", 1.0, 0.3333, 0.2405], ["O", 0.4888, 0.1719, 0.6459], ["O", 0.2587, 0.8741, 0.8231], ["O", 0.6563, 0.899, 0.8548], ["Ca", 0.6781, 0.9582, 0.7147], ["O", 0.6964, 0.3182, 0.9651], ["Ca", 0.1259, 0.6263, 0.8467], ["O", 0.1592, 0.0761, 0.7242], ["Si", 0.7502, 0.3424, 0.835], ["Si", 0.9133, 0.2688, 0.6706], ["Si", 0.1693, 0.4142, 0.889], ["Ca", 0.7987, 0.558, 0.6878], ["O", 0.6549, 0.9443, 0.7923], ["N", 0.0891, 0.1125, 0.7744], ["O", 0.1011, 0.2927, 0.9121], ["O", 0.9679, 0.3236, 0.7688], ["O", 0.8487, 0.1866, 0.9671], ["O", 0.8965, 0.4707, 0.8223], ["Ca", 0.1504, 0.6132, 0.939], ["N", 0.0164, 0.0978, 0.802], ["Ca", 0.0055, 0.8342, 0.6282], ["Ca", 0.3254, 0.0037, 0.6155], ["Si", 0.0128, 0.7092, 0.7311], ["Ca", 0.2439, 0.2919, 0.8436], ["Ca", 0.1068, 0.5843, 0.6766], ["O", 0.2598, 0.4637, 0.7329], ["O", 0.7186, 0.5631, 0.6478], ["O", 0.8431, 0.9886, 0.8932], ["Si", 0.9942, 0.8284, 0.9499], ["Ca", 0.0198, 0.0401, 0.6881], ["Ca", 0.3212, 0.3033, 0.9266], ["O", 0.9805, 0.3399, 0.6387], ["Si", 0.1507, 0.6596, 0.6067], ["O", 0.6831, 0.3249, 0.5984], ["O", 0.5866, 0.7947, 0.7472], ["N", 0.2037, 0.031, 0.6574], ["Ca", 0.0359, 0.9536, 0.8794], ["O", 0.9939, 0.973, 0.9612], ["N", 0.7949, 0.2556, 0.9207], ["O", 0.8942, 0.9476, 0.6491], ["O", 0.5609, 0.4673, 0.9118], ["O", 0.4124, 0.7012, 0.7864], ["Ca", 0.3271, 0.5053, 0.6264], ["N", 0.1135, 0.6358, 0.7363], ["O", 0.3444, 0.6908, 0.9648], ["O", 0.4229, 0.8434, 0.9222], ["N", 0.3347, 0.4451, 0.8845], ["O", 0.7622, 0.1986, 0.8335], ["Ca", 0.6894, 0.7112, 0.6183], ["Ca", 0.4259, 0.7605, 0.881], ["O", 0.8693, 0.2027, 0.5947], ["Si", 0.8333, 0.3127, 0.9519], ["Ca", 0.7716, 0.731, 0.7495], ["O", 0.9847, 0.8268, 0.9172], ["O", 0.1567, 0.8001, 0.5942], ["Ca", 0.3415, 0.6886, 0.7369], ["N", 0.2435, 0.0872, 0.85], ["O", 0.0284, 0.7603, 0.6993], ["O", 0.1444, 0.3397, 0.5988], ["Ca", 0.5428, 0.9772, 0.8273], ["O", 0.3581, 0.6789, 0.8392], ["Si", 0.3576, 0.181, 0.662], ["Ca", 0.7795, 0.5744, 0.8837], ["Ca", 0.837, 0.2115, 0.8797], ["O", 0.8305, 0.7972, 0.8605], ["Ca", 0.2864, 0.3899, 0.6922], ["N", 0.0195, 0.4996, 0.5954], ["O", 0.5702, 0.4908, 0.8605], ["O", 0.3095, 0.5846, 0.6689], ["O", 0.4907, 0.9931, 0.5958], ["Si", 0.7516, 0.9478, 0.657], ["O", 0.3284, 0.1868, 0.5976], ["Ca", 0.6691, 0.1201, 0.619], ["O", 0.6314, 0.8799, 0.6338], ["O", 0.9729, 0.4597, 0.9625], ["Si", 0.0455, 0.9955, 0.7473], ["Ca", 0.2045, 0.3522, 0.7702], ["Ca", 0.022, 0.3924, 0.7245], ["Ca", 0.4859, 0.2334, 0.8712], ["Ca", 0.6091, 0.1849, 0.684], ["O", 0.1602, 0.5302, 0.8053], ["N", 0.6747, 0.7097, 0.7917], ["O", 0.1097, 0.6744, 0.6374], ["O", 0.3762, 0.1437, 0.9123], ["O", 0.4989, 0.5304, 0.5988], ["N", 0.3303, 0.3313, 0.9731], ["Si", 0.2743, 0.9509, 0.8521], ["Ca", 0.6462, 0.6577, 0.9404], ["O", 0.4945, 0.9831, 0.9652], ["O", 0.3521, 0.4604, 0.8106], ["O", 0.4665, 0.938, 0.7021], ["N", 0.045, 0.2671, 0.6877], ["O", 0.4318, 0.9968, 0.8643], ["Si", 0.3258, 0.5951, 0.8116], ["Ca", 0.1333, 0.1549, 0.6238], ["Si", 0.5852, 0.7841, 0.7799], ["O", 0.3474, 0.3186, 0.6505], ["O", 0.0765, 0.345, 0.8607], ["O", 0.6776, 0.8376, 0.6823], ["Ca", 0.5595, 0.1603, 0.9345], ["N", 0.0301, 0.8371, 0.7552], ["Ca", 0.5812, 0.5056, 0.8156], ["O", 0.2982, 0.6637, 0.6], ["Ca", 0.9151, 0.1033, 0.9335], ["O", 0.6162, 0.8295, 0.9597], ["O", 0.0219, 0.9831, 0.597], ["O", 0.7501, 0.3716, 0.8673], ["Ca", 0.2634, 0.9696, 0.7028], ["O", 0.8891, 0.9684, 0.7354], ["O", 0.8432, 0.697, 0.9617], ["Ca", 0.981, 0.3045, 0.816], ["Ca", 0.4624, 0.8055, 0.6661], ["Si", 0.5092, 0.5315, 0.8868], ["O", 0.1703, 0.5627, 0.8938], ["Si", 0.0008, 0.3446, 0.6063], ["Ca", 0.1571, 0.9869, 0.8015], ["Si", 0.473, 0.8374, 0.9525], ["N", 0.6047, 0.7082, 0.8945], ["O", 0.4176, 0.2121, 0.6926], ["O", 0.845, 0.6689, 0.5979], ["Ca", 0.9972, 0.5412, 0.7774], ["Ca", 0.5231, 0.3604, 0.6185], ["Ca", 0.843, 0.4983, 0.6232], ["Si", 0.73, 0.8467, 0.877], ["N", 0.8634, 0.3844, 0.6832], ["Ca", 0.2536, 0.9161, 0.9159], ["O", 0.8416, 0.5886, 0.7343], ["Ca", 0.8634, 0.0932, 0.7695], ["Ca", 0.803, 0.8933, 0.8204], ["N", 0.7652, 0.105, 0.6661], ["O", 0.1601, 0.8259, 0.8725], ["O", 0.6055, 0.3155, 0.822], ["N", 0.1371, 0.8161, 0.9581]]}, "definitions": "The barrier for holes is the channel's valence edge less the insulator's, and that for electrons is the insulator's conduction edge less the channel's. By our own rule, the glass's valence edge passes over one filled level for every 20 anions, which in oxides usually puts it 0.2 to 0.7 eV under the highest, and with nitrogen can put it further. Its conduction edge passes over up to as many empty levels that are spread over fewer than ten atoms.", "run_times": ["r²SCAN and HSE06 on the channel's crystal (4 atoms): 11 s on 16 vCPUs (Intel Xeon).", "melt, quench and vibrations of the glass with PET-MAD, 6 runs (116 atoms): 1,782 to 2,125 s each on 4 vCPUs (AMD EPYC).", "r²SCAN relaxation of the glass in the DFT code, 6 runs (116 atoms): 128 to 1,029 s each on 16 vCPUs (AMD EPYC, Intel Xeon).", "levels of the glass in the DFT code, once with HSE06 and twice with dielectric-dependent PBE0, 6 runs (116 atoms): 261 to 667 s each on 16 vCPUs (AMD EPYC, Intel Xeon).", "melt and quench of the insulator on the channel with PET-MAD, 10 runs (300 atoms): 845 to 1,968 s each on 16 vCPUs (AMD EPYC, Intel Xeon).", "r²SCAN relaxation of the stack in the DFT code, 10 runs (390 atoms): 412 to 1,618 s each on 16 vCPUs (AMD EPYC, Intel Xeon)."]}